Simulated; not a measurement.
{"formula": "BiMgMnO6", "space_group": "P-1", "property": "Bader charges", "method": {"name": "r²SCAN, with Bader's analysis of the density", "program": "our DFT code", "known_error": "In our tests on over 100 crystals, our DFT code's and VASP's mean charges of an element differed by 0.01 e in the median, and by about 0.3 e at most, in perchlorates, where our DFT code's match a calculation with all the electrons."}, "notes": ["Sites are numbered by element in the order of the structure's list, and are given only where an element's atoms differ by 0.05 e or more.", "A Bader charge is not an oxidation state: in a salt it's usually smaller, and in an alloy it also counts how the atoms share the space.", "Our own script averages the atoms' charges, and gives any maximum of the density on a bond between two like atoms of a non-metal or metalloid to those atoms.", "The values leave out spin–orbit coupling.", "The remaining notes are on the crystal's structure and ground state.", "r²SCAN can choose the wrong magnetic order, or give one to a crystal that really has none."], "caution": "The crystal's structure or ground state is in some doubt; see the notes after the results.", "values": {"mean_charges_e": {"Bi": 2.58, "Mg": 1.78, "Mn": 2.0, "O": -1.06}, "charges_of_unlike_sites_e": {"O1": -1.07, "O2": -1.12, "O3": -0.96, "O4": -1.1, "O5": -1.12, "O6": -0.91, "O7": -1.0, "O8": -1.11, "O9": -1.14, "O10": -1.13, "O11": -0.92, "O12": -1.12}, "mean_basin_volumes_Å3": {"Bi": 12.9, "Mg": 4.9, "Mn": 6.5, "O": 12.8}}, "structure": {"cell": {"a": 5.194, "b": 9.063, "c": 9.821, "alpha": 65.13, "beta": 75.72, "gamma": 89.09}, "sites": [["Bi", "2i", 0.1127, 0.4565, 0.7543], ["Bi", "2i", 0.3759, 0.0381, 0.2532], ["Mg", "1a", 0, 0, 0], ["Mg", "1e", 0.5, 0.5, 0], ["Mg", "2i", 0.251, 0.2502, 0.5015], ["Mn", "2i", 0.1382, 0.789, 0.7493], ["Mn", "2i", 0.3726, 0.7112, 0.2508], ["O", "2i", 0.0139, 0.6978, 0.6369], ["O", "2i", 0.0151, 0.6535, 0.37], ["O", "2i", 0.0363, 0.9998, 0.6207], ["O", "2i", 0.2143, 0.8918, 0.8646], ["O", "2i", 0.2275, 0.5831, 0.8687], ["O", "2i", 0.23, 0.2674, 0.1237], ["O", "2i", 0.267, 0.235, 0.8789], ["O", "2i", 0.2785, 0.9163, 0.1303], ["O", "2i", 0.2907, 0.6129, 0.1307], ["O", "2i", 0.4685, 0.8004, 0.3724], ["O", "2i", 0.4735, 0.5026, 0.3807], ["O", "2i", 0.4894, 0.8458, 0.6296]], "relaxed_in": "r²SCAN", "starting_structure": "a calculated one from the Alexandria database"}, "ground_state": {"method": "r²SCAN", "program": "our DFT code", "energy_above_hull_meV_per_atom": 193, "magnetic_order": "ferrimagnetic"}, "notes_on_the_results": {"notes": ["The remaining notes are on the crystal's structure and ground state.", "The crystal's relaxation began in space group P-31c with 18 atoms in the primitive cell, and didn't keep that symmetry.", "Against the structure on which the magnetic orders were first compared, the lowest one's relaxation strains the crystal by up to 3.4% and shifts atoms by up to 0.14 Å.", "The ground state's band edges weren't searched for again with spin–orbit coupling, so its gap with that may be too wide.", "Without a U, the gap in r²SCAN of a compound with moments on an open d shell can be several times too narrow."]}, "run_times": {"this_property": ["Our DFT code, r²SCAN single point with Bader charges (36 atoms, 300 k-points, spin-polarised): 3.8 min on 16 vCPUs (AMD EPYC)."]}}